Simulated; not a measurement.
{"formula": "Sr2ScGaS5", "space_group": "Cmc2_1", "property": "dielectric response", "method": {"name": "r²SCAN perturbation theory, at 0 K", "program": "dft", "known_error": "In our tests against measurements, in r²SCAN, electronic permittivities over 5, in transition metals' compounds, were typically 16% too high (12 crystals), and static ones under 20 in those compounds were 13% off (10, mostly measured at room temperature)."}, "notes": ["The indices and the reflectance, at normal incidence, hold well below the gap and above the vibrations, and the polarisability is by Clausius and Mossotti's relation. A single permittivity is a mean over directions, and the single index and the reflectance follow from the mean electronic permittivity. The principal indices are listed lowest first, and the birefringence is their spread.", "Tensors have x along a and y in the plane of a and b, and a Born tensor is that of the atom at its site's listed position, with a row for each direction of the field. An element's sites are numbered in the structure's order.", "The listed frequencies are harmonic, at Γ and transverse, with each degenerate set given once. Stability away from Γ wasn't calculated.", "The static permittivity is for a cell that keeps its shape, so it leaves out any part from a piezoelectric strain.", "The remaining notes are on the crystal's structure and ground state.", "The gap in r²SCAN is typically 20 to 30% too narrow, by our tests."], "caution": "Some of these results are doubtful; see the notes after them.", "values": {"static_permittivity": 13.5, "electronic_permittivity": 5.37, "ionic_permittivity": 8.13, "refractive_index": 2.32, "principal_refractive_indices": [2.277, 2.284, 2.386], "birefringence": 0.109, "reflectance_below_the_gap": 0.158, "electronic_polarisability_Å3_per_formula_unit": 29.2, "static_permittivity_tensor": [[14.4, 0, 0], [0, 13.1, 0], [0, 0, 12.9]], "electronic_permittivity_tensor": [[5.69, 0, 0], [0, 5.22, 0], [0, 0, 5.19]], "born_charges_e": [{"site": "Sr1", "mean": 2.54, "tensor": [[2.32, 0, 0], [0, 2.5, 0.41], [0, 0.35, 2.79]]}, {"site": "Sr2", "mean": 2.66, "tensor": [[2.48, 0, 0], [0, 2.72, -0.37], [0, 0.1, 2.78]]}, {"site": "Sc", "mean": 3.43, "tensor": [[4.44, 0, 0], [0, 3.33, -0.23], [0, -0.25, 2.53]]}, {"site": "Ga", "mean": 2.5, "tensor": [[2.95, 0, 0], [0, 2.46, 0.28], [0, 0.37, 2.08]]}, {"site": "S1", "mean": -2.04, "tensor": [[-2.71, 0, 0], [0, -2.01, -0.06], [0, 0.02, -1.4]]}, {"site": "S2", "mean": -2.45, "tensor": [[-3.28, 0, 0], [0, -1.55, 0.07], [0, 0.03, -2.51]]}, {"site": "S3", "mean": -2.27, "tensor": [[-2.47, 0, 0], [0, -2.26, -0.05], [0, -0.15, -2.07]]}, {"site": "S4", "mean": -2.33, "tensor": [[-1.97, 0, 0], [0, -2.82, -0.08], [0, -0.09, -2.2]]}, {"site": "S5", "mean": -2.04, "tensor": [[-1.77, 0, 0], [0, -2.36, 0.16], [0, 0.2, -1.99]]}], "infrared_active_frequencies_cm-1": [57, 64, 66, 88, 89, 90, 97, 100, 104, 106, 115, 122, 125, 138, 138, 159, 173, 177, 184, 187, 192, 198, 204, 204, 224, 225, 233, 240, 251, 272, 281, 292, 295, 300, 314, 315, 320, 321, 327, 352, 388, 406], "permittivity_that_each_adds": [0.64, 0.0, 0.2, 0.48, 0.06, 0.1, 0.44, 0.18, 0.0, 0.04, 0.0, 0.14, 0.04, 0.2, 0.46, 0.01, 0.12, 0.32, 0.55, 0.04, 0.0, 0.22, 0.01, 0.74, 0.12, 0.5, 1.02, 0.3, 0.2, 0.04, 0.1, 0.1, 0.02, 0.19, 0.0, 0.12, 0.0, 0.24, 0.05, 0.04, 0.07, 0.01], "other_optical_frequencies_cm-1": [74, 79, 89, 120, 173, 188, 202, 235, 301], "highest_polar_longitudinal_frequency_cm-1": 408}, "structure": {"cell": {"a": 3.861, "b": 17.436, "c": 12.265}, "sites": [["Sr", "4a", 0, 0.1177, 0], ["Sr", "4a", 0, 0.1299, 0.3634], ["Sc", "4a", 0, 0.2101, 0.6566], ["Ga", "4a", 0, 0.4404, 0.2476], ["S", "4a", 0, 0.0502, 0.6421], ["S", "4a", 0, 0.2919, 0.0191], ["S", "4a", 0, 0.3131, 0.3046], ["S", "4a", 0, 0.3509, 0.678], ["S", "4a", 0, 0.4989, 0.9062]], "relaxed_in": "r²SCAN", "starting_structure": "a calculated one from the Alexandria database"}, "ground_state": {"method": "r²SCAN", "program": "dft", "energy_above_hull_meV_per_atom": 13, "magnetic_order": "none"}, "notes_on_the_results": {"notes": ["The k-mesh may be coarse for the vibrations. It wasn't refined further, since a small error in their forces would change the static permittivity by under 4%.", "Of the 8.13 that the ions add to the mean permittivity, 1.02 comes from the vibration at 233 cm⁻¹ (kinetic energy 79% S and 20% Sc) and 0.74 from that at 204 cm⁻¹ (83% S and 15% Sr). The lowest vibration that adds 0.1 or more is at 57 cm⁻¹ (40% Sr, 35% S and 15% Ga), and adds 0.64. The polar vibrations' mean frequency, weighted by what each adds and taken over inverse squares, is 122 cm⁻¹.", "The lowest optical vibration's kinetic energy is 40% Sr, 35% S and 15% Ga, and the highest one's 66% S and 33% Ga."]}, "run_times": {"this_property": ["r²SCAN DFPT Γ-point phonons, permittivity and Born charges with their ground state (18 atoms, 40 k-points, further k-points of its own for the field's response): 88 s on 16 vCPUs (AMD EPYC)."]}}